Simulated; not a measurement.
{"formula": "YbTe3O8", "space_group": "P-1", "property": "magnetic ground state among collinear orders", "method": {"name": "r²SCAN", "program": "dft", "known_error": "On compounds of Ce, Yb and the actinides in our tests, it told rightly whether a magnet has a net moment or is an antiferromagnet in 29 of 41, and gave moments to 30 of 43 that have no magnetic order. Its competing phases and elements may have used any of our builds. Put on one zero, their energies agreed within 0.13 meV per atom in nine of ten, but about one magnetic run in fifty ended in another state."}, "notes": ["The moments are spins alone, and a site's is that within a sphere whose radius is about 0.4 of its atom's shortest bond.", "The values with spin–orbit coupling rest on a further run, with no atom moved and the spins started along c. All the others leave it out.", "r²SCAN binds trivalent Yb too weakly, by about 0.6 eV for each Yb atom beyond its usual error, and divalent YbCl₂ by 0.4, in our tests against measurement. It also puts Yb's filled 4f levels too high, which narrows the gap of a compound of divalent Yb or closes it.", "r²SCAN can give a metal moments that are too large, or that the real one lacks, and can choose the wrong order."], "caution": "Some of these results are doubtful; see the notes after them.", "structure": {"cell": {"a": 5.591, "b": 6.842, "c": 9.728, "alpha": 73.58, "beta": 74.62, "gamma": 66.65}, "sites": [["Yb", "2i", 0.4405, 0.2435, 0.7536], ["Te", "1a", 0, 0, 0], ["Te", "1g", 0, 0.5, 0.5], ["Te", "2i", 0.1438, 0.9115, 0.6404], ["Te", "2i", 0.3054, 0.4298, 0.1455], ["O", "2i", 0.0114, 0.698, 0.0921], ["O", "2i", 0.1332, 0.5951, 0.6374], ["O", "2i", 0.1341, 0.0062, 0.1632], ["O", "2i", 0.2075, 0.9464, 0.4129], ["O", "2i", 0.2193, 0.1909, 0.5942], ["O", "2i", 0.3102, 0.5189, 0.328], ["O", "2i", 0.3442, 0.9279, 0.8895], ["O", "2i", 0.4134, 0.453, 0.9138]], "relaxed_in": "r²SCAN", "starting_structure": "a guess, made by putting other elements into another crystal's structure, and relaxing or resizing it with learned potentials"}, "values": {"magnetic_order": "antiferromagnetic", "kind_of_order_is_decided_in_this_method": false, "net_moment_μB_per_formula_unit": 0.0, "site_moments_μB": {"Yb": [0.56, -0.56]}, "with_spin_orbit": {"sizes_of_spin_moments_μB": {"Yb": 0.46}}, "without_it_on_the_same_k_points": {"sizes_of_spin_moments_μB": {"Yb": 0.55}}, "list_of_orders_from_another_structure_or_filling": [{"order": "the ground state's order (spins opposed in half of the Yb–Yb pairs at 5.14 Å, all at 5.60 Å and all at 6.47 Å)", "energy_meV_per_magnetic_atom": -25}, {"order": "spins opposed in half of the Yb–Yb pairs at 5.14 Å, none at 5.60 Å and half at 6.47 Å", "energy_meV_per_magnetic_atom": -25}, {"order": "spins opposed in all of the Yb–Yb pairs at 5.14 Å, all at 5.60 Å and half at 6.47 Å", "energy_meV_per_magnetic_atom": -23}, {"order": "spins opposed in none of the Yb–Yb pairs at 5.14 Å, all at 5.60 Å and half at 6.47 Å", "energy_meV_per_magnetic_atom": -0.8}, {"order": "parallel spins", "energy_meV_per_magnetic_atom": 0}]}, "ground_state": {"method": "r²SCAN", "program": "dft", "energy_above_hull_meV_per_atom": 47}, "notes_on_the_results": {"notes": ["By their coarse meshes of k-points, the list's energies can be several meV off.", "The crystal's relaxation began in space group C2/c with 24 atoms in the primitive cell, and didn't keep that symmetry.", "The magnetic order is undecided, since the lowest states are too close to rank with confidence. One of them has a net moment of 0.6 μB per formula unit, and the values are for another. Spins are parallel out to 5.04 Å, and opposed in all of the Yb–Yb pairs at 5.24 Å and in all at 5.59 Å. The spins form (101) layers 1.9 to 2.9 Å apart, two up and two down.", "This is the lowest state found from 11 collinear starts. The list's distances and energies, per Yb, are from rougher runs with fewer k-points, on the structure to which parallel spins first relaxed. With the two compared states relaxed and with the full k-points, this state lies 0.7 meV per Yb below parallel spins. The list leaves out further states, from −0.5 up.", "Parallel spins gain 99 meV per Yb by a distortion that changes the crystal's symmetry, to which an opposed order led, and the comparison allows for that. Much of that gain may come from another filling of the f orbitals, and not from the atoms' moves.", "The list is from before parallel spins gained 99 meV per Yb, so its differences hold much of that gain, and aren't couplings of the spins.", "With an open 4f shell on Yb, the crystal may really have a gap: in our tests r²SCAN left none in NaYbS₂, to which HSE06 gave 2.2 eV."]}}